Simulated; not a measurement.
{"formula": "La2AsH3", "space_group": "C2/m", "property": "refractive index and optical absorption", "method": {"name": "r²SCAN by independent particles, moved to HSE06's gap, without excitons, local fields, phonons or spin–orbit coupling", "program": "dft", "known_error": "In our tests on 54 crystals with direct gaps over 1.2 eV, it missed the refractive index measured below the gap by 3% on average, while Abbe numbers were about a quarter too high, and absorption near the edge was often only half the measured."}, "notes": ["r²SCAN misplaces the f levels of La, so the transitions from or to them are unreliable.", "The onsets share the error of HSE06's gap. In our tests on 150 semiconductors to which it gave 1 to 4 eV, HSE06 missed the measured gap by 0.3 eV on average, and was up to about 1 eV too narrow in ionic ones.", "Coordinates of k are in the reciprocal axes of the conventional cell.", "The remaining notes are on the crystal's structure and ground state.", "The gap in r²SCAN is typically 20 to 30% too narrow, by our tests."], "structure": {"cell": {"a": 15.403, "b": 4.034, "c": 7.387, "beta": 115.89}, "sites": [["La", "4i", 0.0255, 0, 0.2541], ["La", "4i", 0.2903, 0, 0.2912], ["As", "4i", 0.369, 0, 0.9573], ["H", "4i", 0.0956, 0, 0.6228], ["H", "4i", 0.1941, 0, 0.4807], ["H", "4i", 0.4353, 0, 0.581]], "relaxed_in": "r²SCAN", "starting_structure": "a guess, made by putting other elements into a known structure and scaling its cell"}, "values": {"refractive_index_at_long_wavelengths": 3.07, "electronic_permittivity": 9.43, "refractive_index_at_589_nm": 3.96, "refractive_index_at_589_nm_by_polarisation": {"along b": 3.73, "at 5° from c": 3.97, "nearly perpendicular to the bc plane": 4.19}, "birefringence_at_long_wavelengths": 0.096, "birefringence_at_589_nm": 0.457, "abbe_number": null, "onset_of_direct_absorption_at_1_per_μm_eV": 1.75, "onset_above_band_gap_eV": 0.31, "onset_of_direct_absorption_at_10_per_μm_eV": 1.98, "direct_absorption_at_589_nm_per_μm": 14, "efficiency_of_an_ideal_solar_cell_0.5_μm_thick_by_direct_absorption_percent": 21.7}, "ground_state": {"method": "r²SCAN", "program": "dft", "energy_above_hull_meV_per_atom": 57, "magnetic_order": "none"}, "notes_on_the_results": {"notes": ["Every transition is moved up by 0.26 eV, which makes the least direct gap 1.74 eV, as in HSE06. The band gap in HSE06 is 1.44 eV, and without phonons nothing is absorbed between the two.", "The transition across r²SCAN's least direct gap, at the zone-boundary point k = (1, 0, −0.5), is allowed: its Kane energy 2|p|²/m is 1.59 eV, as a mean over polarisations.", "Some polarisation reaches 1 per μm at 1.74 eV, and at 1.90 eV all of them do, a spread of 0.16 eV. The first polarisation lies along b and the last at 14° from c, 90° apart.", "Up to 9 eV, the mean ε₂, smoothed by 0.1 eV, has peaks of 9.8 at 2.4 eV and 9.6 at 5.7 eV.", "Light of 589 nm lies above the direct gap, so the index there is the real part of a complex one, which we haven't tested and which can change fast with the wavelength. The mean index doesn't rise from 656 nm to 486, where it is 3.94 and 3.46, so it has no Abbe number.", "Sunlight (AM1.5G) offers 31.2 mA/cm² above the band gap of 1.44 eV, of which a film 500 nm thick on a mirror, with no reflection at its front, absorbs 20.8 by direct transitions. With only the radiative loss of a perfect absorber with that gap, a film's efficiency would be 21.7%. With so indirect a gap a real film also absorbs with a phonon's help, as silicon does, and could be far more efficient.", "The remaining notes are on the crystal's structure and ground state.", "The crystal lies 57 meV per atom above another structure of this formula, one from our own calculations in space group P-3m1."]}, "run_times": {"this_property": ["HSE06 single point with band energies (12 atoms, 80 k-points, bands at 8 k-points): 19 s on 16 vCPUs (AMD EPYC).", "r²SCAN single point with independent-particle optics (12 atoms, 80 k-points, 130 bands, k·p interpolation between the k-points): 87 s on 4 vCPUs (Intel Xeon).", "r²SCAN single point with independent-particle optics (12 atoms, 80 k-points, 1 k-point for the optics, 65 empty bands): 27 s on 4 vCPUs (Intel Xeon).", "Together these used 13 vCPU-minutes."]}}